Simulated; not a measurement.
{"formula": "Cs3Au3As2", "space_group": "R-3m", "property": "effective masses", "method": {"name": "r²SCAN+rVV10 without spin–orbit coupling or phonons, as the bare bands' conductivity masses, averaged over each edge's carriers at 300 K", "program": "The DFT code and BoltzTraP2 26.3.1", "known_error": "In our tests against HSE06 with spin–orbit coupling, r²SCAN's mean masses were 8% off for the electrons of 12 semiconductors and 13% off for the holes of nine, which were mostly too light."}, "notes": ["A carrier's mass is the harmonic mean over directions.", "The distance to the next band is the least at one k-point, among the states within 0.1 eV of the edge.", "Spin–orbit coupling on its heavy atoms can change the masses markedly.", "Coordinates of k are in the reciprocal axes of the conventional cell.", "The remaining notes are on the crystal's structure and ground state.", "The gap in r²SCAN+rVV10 is typically 20 to 30% too narrow, by our tests.", "With spin–orbit coupling a gap in r²SCAN+rVV10 is usually too narrow, so it needn't be nearer the real one than the gap without."], "values": {"electron_mass_mₑ": 0.55, "electron_masses_by_direction_mₑ": {"in the ab plane": 0.51, "along c": 0.68}, "electron_density_of_states_mass_mₑ": 0.53, "effective_density_of_conduction_states_at_300_K_per_cm3": 9.8e+18, "conduction_bottom_at": "zone-boundary point k = (0, 0, 1.5)", "distance_to_the_next_conduction_band_eV": 0.05, "hole_mass_mₑ": 0.88, "hole_masses_by_direction_mₑ": {"in the ab plane": 0.99, "along c": 0.72}, "hole_density_of_states_mass_mₑ": 2.8, "effective_density_of_valence_states_at_300_K_per_cm3": 1.2e+20, "valence_top_at": "zone-boundary point k = (0, 0.5, 1)", "distance_to_the_next_valence_band_eV": 0.11}, "structure": {"cell": {"a": 6.515, "c": 21.094}, "sites": [["Cs", "3a", 0, 0, 0], ["Cs", "6c", 0, 0, 0.413], ["Au", "9d", 0.5, 0, 0.5], ["As", "6c", 0, 0, 0.2443]], "relaxed_in": "r²SCAN+rVV10", "starting_structure": "a calculated one, made by putting other elements into a structure from the Materials Project or the Crystallography Open Database and relaxing it with the learned potential PET-OMat"}, "ground_state": {"method": "r²SCAN+rVV10", "program": "dft", "energy_above_hull_meV_per_atom": 0, "magnetic_order": "none"}, "run_times": {"this_property": ["r²SCAN+rVV10 single point with band energies (8 atoms, 50 k-points, bands at 28 k-points): 14 s on 4 vCPUs (Intel Xeon).", "r²SCAN+rVV10 single point with band energies, 5 runs (8 atoms, 50 k-points): from 8 s (bands at 173 k-points) to 27 s (bands at 320 k-points) on 16 vCPUs, summing to 82 s.", "BoltzTraP2, band interpolation and Boltzmann transport (8 atoms, 5 bands, 682 irreducible k-points): 19 s on 4 vCPUs (AMD EPYC).", "Together these used 24 vCPU-minutes."]}}